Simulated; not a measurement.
{"conductor": "RuAl (CsCl type)", "space_group": "Pm-3m (221)", "shape": "a free-standing wire along [110]", "atoms_in_the_bare_cut's_repeat": "Al3Ru3", "nominal_diameter_nm_at_r²SCAN's_lattice": 0.49, "series": ["The wires of RuAl (CsCl type) along [110]"], "about": "The ballistic conductance counts the channels that are open along the current, with the atoms at rest. It's the most that this perfect periodic structure could pass, with ideal contacts, and isn't a resistivity: a real line conducts far less once it's longer than a mean free path, and roughness can scatter its surface's states most.", "method": "Plane-wave PAW DFT in VASP, in r²SCAN, PBEsol and RPBE, at 450 eV, with the datasets Al and Ru_pv, about 11 Å of vacuum and no dipole correction. The structure is r²SCAN's, and in PBEsol and RPBE it's scaled evenly to that method's own bulk volume, without being relaxed again. The self-consistent run, which gives the work function, has a Gaussian smearing of 0.06 eV, and k-points that span 60 Å or more. In its fixed potential we took the bands and their slopes at 57 k-points in r²SCAN, on a mesh that is 4 times as fine near the Fermi level. Our own script then continued each level linearly across its cell of that mesh, found the chemical potential at 300 K, and averaged the number of open channels over the electrons' energies. The bulk's values are calculated likewise, along the same direction. The nominal diameter and cross-section are those of a cylinder that holds the conductor's atoms at the bulk's mean volume for an atom. The excess energy is at 0 K, over as much of the bulk crystal as its atoms make. 1 fΩ m² is 10⁻¹⁵ Ω m², and one quantum is 77.5 µS.", "structure_found_by": "Of the round cuts of about this diameter through the crystal, we took the one that breaks the fewest bonds for its girth and keeps near the formula, by a count of bonds and not by DFT. It keeps r²SCAN's bulk lattice along its axis, in the shortest repeat. PBEsol relaxed all its atoms, both as cut and from a shaken start with no symmetry. The shaken one ended no lower, to within 4 meV, so r²SCAN then relaxed the other. Longer repeats and other packings weren't searched, so it needn't be the lowest form, and a real wire might reconstruct or break up. r²SCAN's relaxation has 0.1 eV of smearing, and k-points that span 40 Å or more. With those it also tried a start with parallel moments and one with mixed signs. The cell is 0.020 eV lower with moments, so it was relaxed again with them, and the other methods start from those. Each method's final run also started from larger moments, whose state is taken, with no further relaxation, if it's over 3 meV lower. r²SCAN was also searched again with its final run's settings, from parallel and mixed moments, and the lowest settled state is taken if it's over 3 meV lower, in that method alone and with no further relaxation. Another magnetic order may be lower still.", "tests": "Our sums gave free electrons' exact conductance within 1% in one, two and three dimensions, but they can miscount at a node or a small gap, usually upwards, unless the mesh there is very fine. Several metals' bulk conductances are within about 1% of those that a second code, our DFT code, gave by another method, and CoSi's and CuAl2's within 3%. A finer mesh moved most tested bulks' by at most about 1%. In six wires, of Cu, Ru, Mo, NiAl, CoSi and NbAs, a cutoff of 600 eV, 5 Å more vacuum or denser k-points in the self-consistent run moved r²SCAN's conductance by at most 1.3%, its excess energy by 0.2% and its work function by 0.09 eV (2%). Two other settings matter more. ", "lab_check": "The conductance hasn't been checked against measurements. The work functions missed our check, on 24 clean faces of ten elements, in films of 1.5 nm or more, against Derry, Kern and Worth's recommended values (as arXiv:1902.07811 quotes them). On average r²SCAN's were 0.28 eV (5.9%) off, PBEsol's 0.20 eV (4.2%) and RPBE's 0.41 eV (8.7%), mostly too low, where our mark was 5%. Their changes between faces were 38 to 43% off, against a mark of 35%, though about 89% had the right sign.", "doubts": ["Some of these results are doubtful; see the notes after them."], "results": {"r²SCAN": {"ballistic_conductance_along": {"[110]": {"in_quanta_of_2e2_over_h": 1.2, "per_area_of_the_cross_section_per_fOhm_m2": 0.492, "the_bulk's_per_fOhm_m2": 1.36, "over_the_bulk's": 0.361, "quanta_with_the_chemical_potential_shifted_by_eV": {"-0.2": 0.902, "-0.1": 1.48, "+0.1": 1.11, "+0.2": 2.01}, "percent_in_the_up_spin": 42, "conductivity_over_the_bulk's_if_all_states_had_one_lifetime": 0.234}}, "density_of_states_at_the_chemical_potential_per_eV_and_atom_of_the_conductor": 0.342, "the_bulk's_density_of_states": 0.773, "work_function_eV": 4.17, "excess_energy_eV_per_atom": 1.981, "excess_energy_per_nominal_surface_J_m2": 2.93, "moments_in_the_atoms'_spheres_muB": {"least": -0.37, "most": 0.6, "sum": 0.52}}, "PBEsol": {"lengths_scaled_by": 0.9978, "ballistic_conductance_along": {"[110]": {"in_quanta_of_2e2_over_h": 1.19, "per_area_of_the_cross_section_per_fOhm_m2": 0.491, "the_bulk's_per_fOhm_m2": 1.37, "over_the_bulk's": 0.358, "quanta_with_the_chemical_potential_shifted_by_eV": {"-0.2": 2.14, "-0.1": 1.23, "+0.1": 0.694, "+0.2": 1.37}, "percent_in_the_up_spin": 56, "conductivity_over_the_bulk's_if_all_states_had_one_lifetime": 0.19}}, "density_of_states_at_the_chemical_potential_per_eV_and_atom_of_the_conductor": 1.14, "the_bulk's_density_of_states": 0.794, "work_function_eV": 4.19, "excess_energy_eV_per_atom": 2.056, "excess_energy_per_nominal_surface_J_m2": 3.06, "moments_in_the_atoms'_spheres_muB": {"least": 0.0, "most": 0.1, "sum": 0.17}}, "RPBE": {"lengths_scaled_by": 1.0125, "ballistic_conductance_along": {"[110]": {"in_quanta_of_2e2_over_h": 1.15, "per_area_of_the_cross_section_per_fOhm_m2": 0.461, "the_bulk's_per_fOhm_m2": 1.33, "over_the_bulk's": 0.348, "quanta_with_the_chemical_potential_shifted_by_eV": {"-0.2": 1.96, "-0.1": 1.12, "+0.1": 0.806, "+0.2": 1.46}, "percent_in_the_up_spin": 55, "conductivity_over_the_bulk's_if_all_states_had_one_lifetime": 0.203}}, "density_of_states_at_the_chemical_potential_per_eV_and_atom_of_the_conductor": 1.11, "the_bulk's_density_of_states": 0.855, "work_function_eV": 4.04, "excess_energy_eV_per_atom": 1.71, "excess_energy_per_nominal_surface_J_m2": 2.47, "moments_in_the_atoms'_spheres_muB": {"least": 0.0, "most": 0.12, "sum": 0.2}, "another_state_of_the_spins": {"from": "larger starting moments", "moments_muB": {"least": 0.0, "most": 0.11, "sum": 0.21}}}, "PBEsol+SOC": {"no_result": "It's magnetic in PBEsol, and we added spin–orbit coupling only where there are no moments."}}, "agreement_on_the_conductance_per_area": {"[110]": {"range_across_methods_as_percent_of_their_mean": 6, "it_is": "below the bulk's in every method"}}, "inside_the_wire": {"about": "In r²SCAN. The shares of the conductance along [110] weigh each state by its projections on the atoms' spheres, which favour d orbitals.", "a_bond_joins_atoms_of_the_ideal_cut_within_A": 3.1, "percent_of_the_bulk's_bonds_lost": 57, "mean_change_in_a_bond's_length_percent": -3.9, "widest_distance_across_between_nuclei_A": 3.4, "percent_of_atoms_that_lost_a_bond": 100, "percent_of_the_conductance_on_those": 100}, "structure_in_r²SCAN": {"repeat_A": [[4.2186, 0.0, 0.0]], "currents'_directions": {"[110]": [1.0, 0.0, 0.0]}, "atoms_A": [["Ru", 0.0, 3.29, 6.071], ["Al", 2.109, 3.819, 7.992], ["Ru", 2.109, 5.256, 6.109], ["Al", 0.0, 5.35, 7.391], ["Ru", 0.0, 2.747, 8.289], ["Al", 2.109, 3.088, 4.936]], "their_moments_muB": [0.32, -0.01, -0.36, -0.01, 0.57, -0.02]}, "notes_on_the_results": {"doubts": ["An atom moved by 0.9 Å from the ideal cut, so this has partly rebuilt itself, and may no longer have the named faces or the crystal's packing.", "It has moments in r²SCAN, unlike the bulk in these runs. r²SCAN tends to overestimate a metal's moments, so they may be too large or spurious.", "The methods differ by over half on the largest moment, which is part of their spread.", "Its moments gain only 20 meV, on few k-points, and weren't checked on denser ones, which removed some such gains in other wires.", "In RPBE two starts ended in different states of the spins. "]}, "run_times": ["r²SCAN relaxation of a bulk crystal, in VASP (2 atoms): 20 s on 16 vCPUs (AMD EPYC).", "r²SCAN bands of a bulk crystal, in VASP (2 atoms): 431 s on 16 vCPUs (Intel Xeon).", "PBEsol relaxation of a bulk crystal, in VASP, 2 runs (2 atoms): 6 to 12 s each on 16 vCPUs (AMD EPYC, Intel Xeon).", "PBEsol bands of a bulk crystal, in VASP (2 atoms): 132 s on 16 vCPUs (Intel Xeon).", "RPBE relaxation of a bulk crystal, in VASP, 2 runs (2 atoms): 7 to 16 s each on 16 vCPUs (AMD EPYC).", "RPBE bands of a bulk crystal, in VASP (2 atoms): 176 s on 16 vCPUs (Intel Xeon).", "PBEsol bands with spin–orbit coupling of a bulk crystal, in VASP (2 atoms): 924 s on 16 vCPUs (AMD EPYC).", "PBEsol relaxation of a wire, in VASP, 2 runs (6 atoms): 147 to 156 s each on 16 vCPUs (AMD EPYC, Intel Xeon).", "r²SCAN relaxation of a wire, in VASP, 2 runs (6 atoms): 124 to 137 s each on 16 vCPUs (AMD EPYC).", "r²SCAN single point of a wire, in VASP, 5 runs (6 atoms): 100 to 291 s each on 16 vCPUs (AMD EPYC, Intel Xeon).", "r²SCAN relaxation of a wire, in VASP, which ended unfinished (6 atoms): 194 s on 16 vCPUs (AMD EPYC).", "r²SCAN bands of a wire, in VASP (6 atoms): 1,314 s on 16 vCPUs (AMD EPYC).", "r²SCAN single point of a bulk crystal, in VASP (2 atoms): 220 s on 16 vCPUs (AMD EPYC).", "PBEsol bands of a wire, in VASP (6 atoms): 758 s on 16 vCPUs (AMD EPYC).", "PBEsol single point of a wire, in VASP (6 atoms): 63 s on 16 vCPUs (AMD EPYC).", "PBEsol single point of a bulk crystal, in VASP (2 atoms): 64 s on 16 vCPUs (AMD EPYC).", "RPBE bands of a wire, in VASP (6 atoms): 395 s on 16 vCPUs (Intel Xeon).", "RPBE single point of a wire, in VASP (6 atoms): 125 s on 16 vCPUs (AMD EPYC).", "RPBE single point of a bulk crystal, in VASP (2 atoms): 84 s on 16 vCPUs (AMD EPYC)."]}